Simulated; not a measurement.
{"formula": "LiNbO3", "space_group": "R-3", "property": "point defect", "of": {"defect": "N on O's site"}, "method": {"name": "HSE06 supercell at one k-point, with the atoms held where r²SCAN left them after a search in PBEsol, and corrected for its size", "program": "VASP 6.6.1, with our DFT code for the band gap and the permittivities, and pydefect 0.10.1 for the correction", "known_error": "Only two deep acceptors' levels were checked, which were 0.06 and 0.13 eV deeper than measured."}, "notes": ["Charges from +3 to −1 were calculated, in a supercell of 80 atoms whose images lie 10.4 Å apart. There, at one mean-value k-point, away from Γ, VASP relaxed 20 defect structures with PBEsol, and then, with r²SCAN, the best at each charge that the defect held. A relaxation stops, often at its first step in the second functional, once it is predicted to gain under 4 meV more in the first or 8 meV in the second, and that gain is counted. One that runs out of steps may have up to 50 meV left. The size correction (after Kumagai and Oba) uses a static permittivity of 11 to 27 by axis.", "In such a compound of Nb, HSE06's gap may be too wide as well as too narrow, and the levels' depths err with it.", "The remaining notes are on the crystal's structure and ground state.", "A real form can lie above another if it is made at high pressure or temperature. DFT can also misrank two forms, as r²SCAN puts rutile above anatase, and hcp Co above bcc.", "In a wide-gap oxide of Ti, V, Nb, Ta, Mo or W, the gap in r²SCAN is typically 0 to 15% below the measured edge of absorption, by our tests."], "caution": "Some of these results are doubtful; see the notes after them.", "values": {"host_band_gap_eV": 5.5, "stable_charges": [3, -1], "further_charges_may_be_stable": true, "transition_levels": [{"charges": "+3/-1", "above_valence_band_eV": 2.46, "below_conduction_band_eV": 3.03}]}, "structure": {"cell": {"a": 5.209, "c": 14.218}, "sites": [["Li", "6c", 0, 0, 0.1432], ["Nb", "6c", 0, 0, 0.3562], ["O", "18f", 0.0289, 0.3173, 0.2556]], "relaxed_in": "r²SCAN", "starting_structure": "a measured one from the Crystallography Open Database"}, "ground_state": {"method": "r²SCAN", "program": "our DFT code", "energy_above_hull_meV_per_atom": 31, "magnetic_order": "none"}, "notes_on_the_results": {"notes": ["VASP then ran HSE06 on five of the defect's structures and on the perfect cell, with the atoms held. Those are the states that were stable in r²SCAN or might become so, and the hybrid hasn't tested any other charge. The valence-band top is the perfect cell's highest level, moved by r²SCAN's step from its k-point to the true top, and the gap of 5.5 eV is HSE06's by our DFT code.", "As the Fermi level rises through the gap, the defect's charge goes from +3 to −1. (+3/−1) lies 2.46 eV above the valence-band top and 3.03 eV below the conduction-band bottom. It takes more than one electron at once (negative U), and there the charge +2 lies 0.39 eV higher, +1 lies 0.68 eV higher and 0 lies 0.38 eV higher.", "Counting from the valence-band top, the study from r²SCAN's energies, in the same gap, has (+3/−1) at 2.37 eV.", "At a charge of −1, it has 2 Nb at 1.87 to 2.02 Å and 2 Li at 2.13 to 2.18 Å, where O had 2 Nb at 1.88 to 2.13 Å and 2 Li at 2.14 to 2.25 Å. At a charge of +3, with two unpaired electrons and 87% of the atoms' spin on one N and one O, it has 1 O at 1.25 Å and 1 Li at 2.33 Å, where O had 2 Nb at 1.88 to 2.13 Å and 2 Li at 2.14 to 2.25 Å (of which 1 Li is now 2.71 Å away and 2 Nb are now 2.28 to 2.91 Å away), and lies 0.9 Å off the site, and one O atom has moved 0.9 Å towards the defect's site.", "At a charge of +3, HSE06 leaves a force of 0.8 eV/Å, net of any in the perfect cell, on an atom, so that state might gain up to some tenths of an eV by relaxing.", "No charge more positive than +3 was calculated, though it may reach one, so a level may be missing. Each charge's spin was chosen at a k-point that splits degenerate levels, and in PBEsol unless another came close there, so a higher one may be the true one. Only the nearest neighbours are listed, so longer bonds may be left out.", "The remaining notes are on the crystal's structure and ground state.", "The crystal lies 31 meV per atom above another structure of this formula, a measured one (COD 2101175) in space group R3c."]}, "run_times": {"this_property": ["Our DFT code, r²SCAN single point (10 atoms, 98 k-points): 4 s on 4 vCPUs (AMD EPYC).", "Our DFT code, HSE06 single point with band energies (10 atoms, 4×4×4 k-mesh, bands at 3 k-points): 20 s on 16 vCPUs (AMD EPYC).", "Our DFT code, r²SCAN single point with band energies (10 atoms, 196 k-points, bands at 4 k-points): 6 s on 4 vCPUs (AMD EPYC).", "Our DFT code, r²SCAN DFPT Γ-point phonons, permittivity and Born charges with their ground state (10 atoms, 98 k-points, further k-points of its own for the field's response): 13 s on 16 vCPUs (AMD EPYC).", "pydefect, finite-size charge corrections, 25 runs: 2 to 3 s each on 4 vCPUs, summing to 60 s.", "Its runs, timed or not, include those on the perfect crystal, and the semilocal search for the defect's structures."]}}